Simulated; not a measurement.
{"formula": "Sr3Fe2O8", "space_group": "C2/m", "property": "surface energy and band edges", "of": {"face": "(0 2 1)", "termination": "O (out of FeO), with Sr at 1.03 Å, O at 1.26 Å, Fe (out of FeO) at 1.47 Å, O at 1.59 Å and SrO at 1.98 Å beneath it as cut"}, "method": {"name": "r²SCAN on a slab", "program": "dft"}, "notes": ["The cut isn't flat, but goes round some atoms.", "The slab is bare and stoichiometric. A learned potential (PET-OMat) chose its cut and starting positions, from which r²SCAN relaxed it, with its middle held.", "The remaining notes are on the crystal's structure and ground state.", "r²SCAN can choose the wrong magnetic order, or give one to a crystal that really has none."], "caution": "Some of these results are doubtful; see the notes after them.", "structure": {"cell": {"a": 9.439, "b": 5.522, "c": 7.463, "beta": 113.95}, "sites": [["Sr", "2a", 0, 0, 0], ["Sr", "4i", 0.2061, 0, 0.6152], ["Fe", "4i", 0.4071, 0, 0.2152], ["O", "4i", 0.2648, 0, 0.2972], ["O", "4i", 0.3017, 0, 0.9687], ["O", "8j", 0.0297, 0.2611, 0.311]], "relaxed_in": "r²SCAN", "starting_structure": "a calculated one from the Alexandria database", "slab": {"atoms": 182, "thickness_A": 17.9, "surface_cell": {"a": 9.44, "b": 15.1, "gamma": 102.9}}}, "values": {"surface_energy_J_per_m2": null, "ionisation_energy_eV": null, "electron_affinity_eV": null}, "ground_state": {"method": "r²SCAN", "program": "dft", "energy_above_hull_meV_per_atom": 59, "magnetic_order": "antiferromagnetic"}, "notes_on_the_results": {"notes": ["More than 3.5 Å below the face, neighbouring atoms move 0.5 Å against each other as the slab relaxes, so it may no longer be a piece of this crystal. So its figures are unreliable, and none is given as a value.", "The cut breaks 25.9 Sr–O (2.63 to 2.89 Å) bonds per nm², besides 5.8 Sr–O (3.29 Å) contacts, for the two new faces together.", "In r²SCAN+U (U = 2.5 eV on Fe) the crystal has a gap of 0.39 eV. Here it's relaxed and cut without the U, which our slabs keep only for closed shells, or for magnets with a clear gap. The slab's d or f electrons may still have settled in other orbitals than the crystal's, which isn't checked directly.", "The remaining notes are on the crystal's structure and ground state.", "The crystal's relaxation began in space group R-3m with 13 atoms in the primitive cell, and didn't keep that symmetry.", "Without a U, the gap in r²SCAN of a compound with moments on an open d shell can be several times too narrow."], "on_the_method": {"known_error": "None applies, since it gives no value."}}, "run_times": {"this_property": ["The learned potential PET-OMat, first guess at the structure, which DFT may not use (26 atoms): 10 s on 4 vCPUs (AMD EPYC).", "The learned potential PET-OMat, screening and relaxations of candidate slabs, 4 runs: from 3.5 min (at most 96 atoms, 1 face) to 8.6 min (at most 200 atoms, 4 faces) on 16 vCPUs (AMD EPYC), summing to 24 min.", "r²SCAN relaxation in a fixed cell, 8 runs (spin-polarised, cell with vacuum): from 4.3 min (52 atoms, 12 k-points, 9 steps) to 37 min (182 atoms, 6 k-points, 10 steps) on 16 vCPUs (Intel Xeon), summing to 2.0 h.", "r²SCAN relaxation in a fixed cell (130 atoms, 20 k-points, spin-polarised, cell with vacuum, 18 steps): 37 min on 32 vCPUs (Intel Xeon).", "r²SCAN single point, 14 runs (spin-polarised): from 64 s (26 atoms, 96 k-points) to 12 min (130 atoms, 12 k-points, cell with vacuum) on 16 vCPUs (Intel Xeon), summing to 67 min.", "r²SCAN single point, 2 runs (130 atoms, 40 k-points, spin-polarised, cell with vacuum): 13 to 34 min each on 32 vCPUs (Intel Xeon).", "r²SCAN single point with band energies, 3 runs (spin-polarised, cell with vacuum): from 4.8 min (78 atoms, 18 k-points, bands at 18 k-points) to 27 min (182 atoms, 6 k-points, bands at 14 k-points) on 16 vCPUs (Intel Xeon), summing to 46 min.", "r²SCAN single point with band energies, 2 runs (13 atoms, bands at 1 k-point, spin-polarised): 23 s (48 k-points) and 38 s (108 k-points) on 4 vCPUs (Intel Xeon).", "HSE06 single point with band energies (13 atoms, 48 k-points, bands at 3 k-points, spin-polarised): 98 s on 16 vCPUs (Intel Xeon).", "HSE06 single point, 2 runs (6 k-points, spin-polarised, cell with vacuum): 7.0 min (52 atoms) and 23 min (78 atoms) on 16 vCPUs (Intel Xeon).", "Together these used 122 vCPU-hours.", "These runs were for 4 cuts of its faces together."]}}